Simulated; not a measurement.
{"formula": "PtPTe", "space_group": "Pbcn", "property": "refractive index and optical absorption", "method": {"name": "r²SCAN+rVV10 by independent particles, moved to HSE06's gap, without excitons, local fields, phonons or spin–orbit coupling", "program": "dft", "known_error": "In our tests on 54 crystals with direct gaps over 1.2 eV, it missed the refractive index measured below the gap by 3% on average, while Abbe numbers were about a quarter too high, and absorption near the edge was often only half the measured."}, "notes": ["Local fields would lower the index and the absorption most for light polarised perpendicular to its layers. In our tests on four layered semiconductors, that index less the one within the layers was 0.2 to 0.6 too high, so a large birefringence may be half the real one, and a small one many times too small or of the wrong sign. If p, d or f levels of Pt and Te form a band edge, spin–orbit coupling mixes them, which can brighten a weak or forbidden transition, though not one that parity forbids.", "The onsets share the error of HSE06's gap. In our tests on nine compounds of Pd, Pt or Ir without moments, none an oxide, fluoride or chloride, HSE06 missed the measured gap by 0.3 eV on average, either way.", "Coordinates of k are in the reciprocal axes of the conventional cell.", "The remaining notes are on the crystal's structure and ground state.", "Without spin–orbit coupling, a narrow gap in r²SCAN+rVV10 of a compound of Sb, Te, Hg or Tl can be too wide as well as too narrow."], "caution": "Some of these results are doubtful; see the notes after them.", "structure": {"cell": {"a": 14.835, "b": 6.038, "c": 6.099}, "sites": [["Pt", "8d", 0.1014, 0.2301, 0.1422], ["P", "8d", 0.0729, 0.1158, 0.7879], ["Te", "8d", 0.1539, 0.3692, 0.5268]], "relaxed_in": "r²SCAN+rVV10", "starting_structure": "a guess, made by putting other elements into a known structure and scaling its cell"}, "values": {"refractive_index_at_long_wavelengths": 3.54, "electronic_permittivity": 12.5, "refractive_index_at_589_nm": 4.53, "refractive_index_at_589_nm_by_polarisation": {"along a": 4.51, "along b": 4.52, "along c": 4.58}, "birefringence_at_long_wavelengths": 0.495, "birefringence_at_589_nm": 0.07, "abbe_number": null, "onset_of_direct_absorption_at_1_per_μm_eV": 2.07, "onset_above_band_gap_eV": 0.29, "onset_of_direct_absorption_at_10_per_μm_eV": 2.27, "direct_absorption_at_589_nm_per_μm": 1.8, "efficiency_of_an_ideal_solar_cell_0.5_μm_thick_by_direct_absorption_percent": 18.8}, "ground_state": {"method": "r²SCAN+rVV10", "program": "dft", "energy_above_hull_meV_per_atom": 196, "magnetic_order": "none"}, "notes_on_the_results": {"notes": ["Every transition is moved up by 0.59 eV, which makes the least direct gap 1.78 eV, as in HSE06. That is also its band gap.", "The transition across r²SCAN+rVV10's least direct gap, at a point near k = (0, 0.07, 0), is forbidden or nearly so: its Kane energy 2|p|²/m is under 0.01 eV. The first transition at that point whose mean Kane energy is 1 eV or more lies 0.98 eV higher.", "The polarisations' onsets lie close together: their spread, from where one reaches 1 per μm to where all do, is 0.06 eV.", "Up to 9 eV, the mean ε₂, smoothed by 0.1 eV, has a peak of 20 at 3.8 eV.", "Light of 589 nm lies above the direct gap, so the index there is the real part of a complex one, which we haven't tested and which can change fast with the wavelength. The mean index rises by 0.3930 from 656 to 486 nm, for an Abbe number of 9.0, which doesn't count, since the crystal absorbs at or near those wavelengths.", "Sunlight (AM1.5G) offers 20.1 mA/cm² above the band gap of 1.78 eV, of which a film 500 nm thick on a mirror, with no reflection at its front, absorbs 13.9. With only the radiative loss of a perfect absorber with that gap, a film's efficiency would be 18.8%.", "Spin–orbit coupling, which is left out, narrows the least direct gap by 0.05 eV, and may move the onsets by as much."]}, "run_times": {"this_property": ["HSE06 single point with band energies (24 atoms, 36 k-points, bands at 9 k-points): 46 s on 32 vCPUs (AMD EPYC).", "r²SCAN+rVV10 single point with independent-particle optics (24 atoms, 32 k-points, 16-point k-mesh for the optics, 298 bands, k·p interpolation between the k-points): 4.2 min on 4 vCPUs (AMD EPYC).", "r²SCAN+rVV10 single point with independent-particle optics (24 atoms, 32 k-points, 1 k-point for the optics, 75 empty bands): 73 s on 4 vCPUs (AMD EPYC).", "Together these used 46 vCPU-minutes."]}}